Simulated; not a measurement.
{"formula": "Ca2MgPd3", "space_group": "R-3m", "property": "electric field gradients and quadrupole couplings", "method": {"name": "r²SCAN", "program": "our DFT code", "known_error": "In our tests on 74 crystals, 83 quadrupole couplings of various elements lay typically 10% from the measured ones, and within 25% four times in five, though small ones can be far off."}, "notes": ["The gradients are for atoms at rest. Vzz is the tensor's principal value of largest size. A coupling is the size of eQVzz/h, for the isotope's tabulated quadrupole moment Q (Stone, IAEA, INDC(NDS)-0833, 2021).", "The gradient at Pd is what is left of large parts that cancel. In our repeats of gradients over 0.3 × 10²¹ V/m² that passed our other checks, our DFT code's and VASP's sizes differed by over a quarter at 3 of 36 sites of Pd and 12 of 55 of Pt."], "caution": "Some of these results are doubtful; see the notes after them.", "values": {"sites": {"Ca": {"Vzz_1e21_V_per_m2": 0.0}, "Mg": {"Vzz_1e21_V_per_m2": -2.1, "asymmetry": 0.0, "Vzz_axis": "along c", "isotope": "25Mg", "quadrupole_coupling_size_MHz": 10.1, "highest_NQR_line_MHz": 3.03}, "Pd": {"Vzz_1e21_V_per_m2": 11.9, "asymmetry": 0.9, "isotope": "105Pd", "quadrupole_coupling_size_MHz": 190, "highest_NQR_line_MHz": 51.1}}}, "structure": {"cell": {"a": 5.721, "c": 12.486}, "sites": [["Ca", "6c", 0, 0, 0.3728], ["Mg", "3a", 0, 0, 0], ["Pd", "9d", 0.5, 0, 0.5]], "relaxed_in": "r²SCAN", "starting_structure": "a calculated one from the Alexandria database"}, "ground_state": {"method": "r²SCAN", "program": "our DFT code", "energy_above_hull_meV_per_atom": 0, "magnetic_order": "none"}, "notes_on_the_results": {"notes": ["At Ca, Vzz is under 0.005 in size, and is counted as zero.", "At Pd, a coarser mesh of k-points may change the gradient by up to a quarter, or by 0.04 × 10²¹ V/m² where it is small.", "Where the asymmetry is near 1, Vzz's sign and axis say little."]}, "run_times": {"this_property": ["Our DFT code, r²SCAN single point with electric field gradients (6 atoms, 16×16×16 k-mesh): 12 s on 16 vCPUs (AMD EPYC).", "Our DFT code, r²SCAN single point with electric field gradients (6 atoms, 12×12×12 k-mesh): 19 s on 4 vCPUs (AMD EPYC).", "Together these used 4.5 vCPU-minutes."]}}